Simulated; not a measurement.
{"material": "Ge/Hg₀.₅Zn₀.₅S₀.₈₇₅Se₀.₁₂₅ on GaAs(110)", "family": "junctions between semiconductors of different families", "design": {"substrate": "GaAs", "face": "110", "first": "Ge", "second": "Hg0.5Zn0.5S0.875Se0.125"}, "junction": "Ge/Hg₀.₅Zn₀.₅S₀.₈₇₅Se₀.₁₂₅ on GaAs(110)", "substrate": "GaAs", "face": "110", "method": "VASP. Each layer is strained to the substrate's lattice and relaxed in r²SCAN+rVV10. Its band edges are HSE06's, plus the shift that spin–orbit coupling gives the valence edge in r²SCAN. A superlattice of the two, relaxed in r²SCAN, lines them up. An alloy's conduction edge is the centre of its lowest unfolded valley. Its valence edge comes from the centre of its cell's three top levels, split again by the standard three-band formula, with its parents' calculated splitting under this strain and the cell's own strength of spin–orbit coupling.", "check_against_measurements": {"summary": "Against 14 measured junctions between families, the barrier for holes missed by 0.38 eV on average and by up to 0.75. Ten have germanium or its tin alloy as one side, six of them from one laboratory, and all ten steps came out too large in size. Only two join a III–V to a II–VI, and both came out about 0.2 eV too small. The other two, with silicon and copper chloride, came out 0.6 eV too small, and silicon-rich layers were left out of these rules after that was seen. Ten were measured on (001), where the offset depends on the interface's make-up, and all were calculated on (110). Barriers for electrons missed by 0.34 on average, their changes were no better than predicting none, and the gaps weren't scored.", "properties": {"barrier for holes": {"bar": "missed, with values 0.38 eV off on average against a bar of 0.34, though its error in a change is 0.17 where predicting no change has 0.49", "least_change_taken_as_resolved": "0.65 eV"}}, "failed": {"barrier for electrons": "an error in a change of 0.34 eV, against a bar of 0.17 and 0.33 for predicting no change"}}, "limits": "The atoms are at rest and the interfaces abrupt. Each layer is taken as coherent and uniform, whether or not it could be grown so. This method's gaps are mostly too small, by up to about 0.3 eV in cubic III–V compounds, 0.5 in cubic II–VI ones and 0.9 in ZnO, so it can close a narrow gap that is really open. Real interfaces between families mix and dope each other, which is left out. Against the centre of the top levels in cells of 256 atoms, in r²SCAN without spin–orbit coupling, an alloy's valence edge was mostly within 0.04 eV, but up to 0.12 too low in alloys of very unlike anions, whose highest, partly localised level lay up to 0.18 above it. The small cell also mixes the valleys, so the conduction edge can lie 0.3 eV above the cell's lowest level, and is then uncertain by about 0.1.", "definition": "A barrier is the step in energy that a carrier meets in passing from the first layer into the second, as the mean of the superlattice's two interfaces. For electrons it is the second layer's conduction edge less the first's, and for holes the first layer's valence edge less the second's.", "barriers_eV": {"HSE06": {"electrons": -0.523, "holes": 1.203}, "HSE06 with spin–orbit coupling": {"electrons": -0.523, "holes": 1.281}}, "alignment_as_calculated": "of type II, with electrons in the second layer and holes in the first, whose edges lie 0.19 eV apart (within the method's error of touching), though its smaller barrier is near enough to zero for the method's error to change the type", "first_layer": {"material": "Ge", "cell": "four atoms", "unstrained_a_by_Vegards_law_A": 5.65, "mean_strain_in_plane_percent": 0.02, "strain_along_growth_axis_percent": 0.04, "mean_tensile_stress_in_plane_GPa": -0.0, "mean_bond_lengths_A": {"Ge–Ge": 2.447}, "band_gap_eV": {"HSE06": 0.806, "HSE06 with spin–orbit coupling": 0.711}, "HSE06_valleys_above_conduction_edge_eV": {"L": [0.0, 0.0, -0.0, -0.0], "Γ": [0.08], "Δ": [0.24, 0.24, 0.24], "X": [0.44, 0.44, 0.44]}, "r2SCAN_splitting_of_top_two_valence_bands_eV": 0.002, "structure_before_relaxing": {"cell_A": [[3.996, 0.0, 0.0], [0.0, 5.651, 0.0], [0.0, 0.0, 3.995]], "symbols": ["Ge", "Ge", "Ge", "Ge"], "positions_A": [[0.0, 0.0, 0.999], [0.0, 1.413, 2.996], [1.998, 2.826, 2.996], [1.998, 4.238, 0.999]]}, "structure_after_relaxing": {"cell_A": [[3.996, 0.0, 0.0], [0.0, 5.651, 0.0], [0.0, 0.0, 3.997]], "symbols": ["Ge", "Ge", "Ge", "Ge"], "positions_A": [[0.0, 0.0, 0.999], [-0.0, 1.413, 2.998], [1.998, 2.826, 2.998], [1.998, 4.238, 0.999]]}}, "second_layer": {"material": "Hg0.5Zn0.5S0.875Se0.125", "cell": "one special quasirandom structure of 32 atoms", "unstrained_a_by_Vegards_law_A": 5.673, "mean_strain_in_plane_percent": -0.39, "strain_along_growth_axis_percent": 0.06, "mean_tensile_stress_in_plane_GPa": -0.1, "mean_bond_lengths_A": {"Hg–S": 2.55, "Hg–Se": 2.632, "Zn–S": 2.343, "Zn–Se": 2.433}, "band_gap_eV": {"HSE06": 1.487, "HSE06 with spin–orbit coupling": 1.469}, "HSE06_valleys_above_conduction_edge_eV": {"Γ": [0.0], "L": [1.64, 1.65, 1.61, 1.59], "X": [2.54, 2.54, 2.42], "Δ": [2.59, 2.6, 2.43]}, "splitting_of_top_two_valence_bands_from_its_parents_under_this_strain_eV": 0.017, "small_cells_own_highest_level_above_the_valence_edge_eV": 0.065, "structure_before_relaxing": {"cell_A": [[7.992, 0.0, 0.0], [0.0, 11.302, 0.0], [0.0, 0.0, 8.042]], "symbols": ["Hg", "S", "Hg", "S", "Zn", "S", "Hg", "S", "Hg", "S", "Zn", "Se", "Hg", "S", "Hg", "S", "Zn", "S", "Zn", "S", "Zn", "Se", "Hg", "S", "Hg", "S", "Zn", "S", "Zn", "S", "Zn", "S"], "positions_A": [[0.0, 0.0, 1.005], [0.0, 1.413, 3.016], [1.998, 2.826, 3.016], [1.998, 4.238, 1.005], [0.0, 0.0, 5.026], [0.0, 1.413, 7.036], [1.998, 2.826, 7.036], [1.998, 4.238, 5.026], [0.0, 5.651, 1.005], [0.0, 7.064, 3.016], [1.998, 8.476, 3.016], [1.998, 9.889, 1.005], [0.0, 5.651, 5.026], [0.0, 7.064, 7.036], [1.998, 8.476, 7.036], [1.998, 9.889, 5.026], [3.996, 0.0, 1.005], [3.996, 1.413, 3.016], [5.994, 2.826, 3.016], [5.994, 4.238, 1.005], [3.996, 0.0, 5.026], [3.996, 1.413, 7.036], [5.994, 2.826, 7.036], [5.994, 4.238, 5.026], [3.996, 5.651, 1.005], [3.996, 7.064, 3.016], [5.994, 8.476, 3.016], [5.994, 9.889, 1.005], [3.996, 5.651, 5.026], [3.996, 7.064, 7.036], [5.994, 8.476, 7.036], [5.994, 9.889, 5.026]]}, "structure_after_relaxing": {"cell_A": [[7.992, 0.0, 0.0], [0.0, 11.302, 0.0], [0.0, 0.0, 8.028]], "symbols": ["Hg", "S", "Hg", "S", "Zn", "S", "Hg", "S", "Hg", "S", "Zn", "Se", "Hg", "S", "Hg", "S", "Zn", "S", "Zn", "S", "Zn", "Se", "Hg", "S", "Hg", "S", "Zn", "S", "Zn", "S", "Zn", "S"], "positions_A": [[-0.111, -0.013, 1.026], [-0.138, 1.406, 3.16], [2.059, 2.694, 3.033], [1.99, 4.258, 1.019], [-0.054, -0.065, 4.974], [-0.021, 1.275, 6.869], [2.008, 2.807, 6.972], [2.124, 4.39, 4.98], [-0.055, 5.76, 1.078], [-0.012, 7.348, 3.053], [2.021, 8.484, 3.125], [2.11, 9.869, 1.14], [-0.061, 5.665, 4.983], [-0.13, 7.206, 7.017], [2.061, 8.519, 6.913], [1.984, 10.028, 4.859], [4.125, -0.089, 1.116], [4.166, 1.262, 3.023], [5.967, 2.765, 3.055], [5.989, 4.112, 1.157], [4.037, -0.125, 4.913], [4.014, 1.114, 7.023], [5.972, 2.88, 6.976], [5.833, 4.251, 4.847], [4.031, 5.787, 1.062], [4.005, 7.217, 3.173], [5.968, 8.539, 3.065], [5.872, 9.699, 1.011], [4.023, 5.723, 4.967], [4.158, 7.053, 6.879], [5.964, 8.537, 6.969], [5.999, 9.871, 5.009]]}}, "superlattice_before_relaxing": {"cell_A": [[7.992, 0.0, 0.0], [0.0, 11.302, 0.0], [0.0, 0.0, 32.043]], "symbols": ["Ge", "Ge", "Ge", "Ge", "Ge", "Ge", "Ge", "Ge", "Ge", "Ge", "Ge", "Ge", "Ge", "Ge", "Ge", "Ge", "Ge", "Ge", "Ge", "Ge", "Ge", "Ge", "Ge", "Ge", "Ge", "Ge", "Ge", "Ge", "Ge", "Ge", "Ge", "Ge", "Ge", "Ge", "Ge", "Ge", "Ge", "Ge", "Ge", "Ge", "Ge", "Ge", "Ge", "Ge", "Ge", "Ge", "Ge", "Ge", "Ge", "Ge", "Ge", "Ge", "Ge", "Ge", "Ge", "Ge", "Ge", "Ge", "Ge", "Ge", "Ge", "Ge", "Ge", "Ge", "Hg", "S", "Hg", "S", "Zn", "S", "Hg", "S", "Hg", "S", "Zn", "Se", "Hg", "S", "Hg", "S", "Zn", "S", "Zn", "S", "Zn", "Se", "Hg", "S", "Hg", "S", "Zn", "S", "Zn", "S", "Zn", "S", "Hg", "S", "Hg", "S", "Zn", "S", "Hg", "S", "Hg", "S", "Zn", "Se", "Hg", "S", "Hg", "S", "Zn", "S", "Zn", "S", "Zn", "Se", "Hg", "S", "Hg", "S", "Zn", "S", "Zn", "S", "Zn", "S"], "positions_A": [[0.0, 0.0, 0.999], [0.0, 1.413, 2.998], [1.998, 2.826, 2.998], [1.998, 4.238, 0.999], [0.0, 0.0, 4.996], [0.0, 1.413, 6.994], [1.998, 2.826, 6.994], [1.998, 4.238, 4.996], [0.0, 0.0, 8.993], [0.0, 1.413, 10.991], [1.998, 2.826, 10.991], [1.998, 4.238, 8.993], [0.0, 0.0, 12.99], [0.0, 1.413, 14.988], [1.998, 2.826, 14.988], [1.998, 4.238, 12.99], [0.0, 5.651, 0.999], [0.0, 7.064, 2.998], [1.998, 8.477, 2.998], [1.998, 9.889, 0.999], [0.0, 5.651, 4.996], [0.0, 7.064, 6.994], [1.998, 8.477, 6.994], [1.998, 9.889, 4.996], [0.0, 5.651, 8.993], [0.0, 7.064, 10.991], [1.998, 8.477, 10.991], [1.998, 9.889, 8.993], [0.0, 5.651, 12.99], [0.0, 7.064, 14.988], [1.998, 8.477, 14.988], [1.998, 9.889, 12.99], [3.996, 0.0, 0.999], [3.996, 1.413, 2.998], [5.994, 2.826, 2.998], [5.994, 4.238, 0.999], [3.996, 0.0, 4.996], [3.996, 1.413, 6.994], [5.994, 2.826, 6.994], [5.994, 4.238, 4.996], [3.996, 0.0, 8.993], [3.996, 1.413, 10.991], [5.994, 2.826, 10.991], [5.994, 4.238, 8.993], [3.996, 0.0, 12.99], [3.996, 1.413, 14.988], [5.994, 2.826, 14.988], [5.994, 4.238, 12.99], [3.996, 5.651, 0.999], [3.996, 7.064, 2.998], [5.994, 8.477, 2.998], [5.994, 9.889, 0.999], [3.996, 5.651, 4.996], [3.996, 7.064, 6.994], [5.994, 8.477, 6.994], [5.994, 9.889, 4.996], [3.996, 5.651, 8.993], [3.996, 7.064, 10.991], [5.994, 8.477, 10.991], [5.994, 9.889, 8.993], [3.996, 5.651, 12.99], [3.996, 7.064, 14.988], [5.994, 8.477, 14.988], [5.994, 9.889, 12.99], [7.881, 11.289, 17.013], [7.854, 1.406, 19.148], [2.059, 2.694, 19.021], [1.99, 4.258, 17.007], [7.938, 11.237, 20.962], [7.97, 1.275, 22.857], [2.008, 2.807, 22.959], [2.124, 4.39, 20.967], [7.937, 5.76, 17.066], [7.979, 7.348, 19.04], [2.021, 8.484, 19.112], [2.11, 9.869, 17.127], [7.93, 5.665, 20.971], [7.862, 7.206, 23.004], [2.061, 8.519, 22.9], [1.984, 10.028, 20.846], [4.125, 11.213, 17.103], [4.166, 1.262, 19.01], [5.967, 2.765, 19.042], [5.989, 4.112, 17.145], [4.037, 11.177, 20.9], [4.014, 1.114, 23.01], [5.972, 2.88, 22.963], [5.833, 4.251, 20.835], [4.031, 5.787, 17.05], [4.005, 7.217, 19.16], [5.968, 8.539, 19.052], [5.872, 9.699, 16.998], [4.023, 5.723, 20.954], [4.158, 7.053, 22.866], [5.964, 8.537, 22.957], [5.999, 9.871, 20.997], [7.881, 11.289, 25.041], [7.854, 1.406, 27.176], [2.059, 2.694, 27.049], [1.99, 4.258, 25.034], [7.938, 11.237, 28.989], [7.97, 1.275, 30.884], [2.008, 2.807, 30.987], [2.124, 4.39, 28.995], [7.937, 5.76, 25.094], [7.979, 7.348, 27.068], [2.021, 8.484, 27.14], [2.11, 9.869, 25.155], [7.93, 5.665, 28.999], [7.862, 7.206, 31.032], [2.061, 8.519, 30.928], [1.984, 10.028, 28.874], [4.125, 11.213, 25.131], [4.166, 1.262, 27.038], [5.967, 2.765, 27.07], [5.989, 4.112, 25.173], [4.037, 11.177, 28.928], [4.014, 1.114, 31.038], [5.972, 2.88, 30.991], [5.833, 4.251, 28.863], [4.031, 5.787, 25.078], [4.005, 7.217, 27.188], [5.968, 8.539, 27.08], [5.872, 9.699, 25.026], [4.023, 5.723, 28.982], [4.158, 7.053, 30.894], [5.964, 8.537, 30.984], [5.999, 9.871, 29.024]]}, "superlattice_after_relaxing": {"cell_A": [[7.992, 0.0, 0.0], [0.0, 11.302, 0.0], [0.0, 0.0, 32.043]], "symbols": ["Ge", "Ge", "Ge", "Ge", "Ge", "Ge", "Ge", "Ge", "Ge", "Ge", "Ge", "Ge", "Ge", "Ge", "Ge", "Ge", "Ge", "Ge", "Ge", "Ge", "Ge", "Ge", "Ge", "Ge", "Ge", "Ge", "Ge", "Ge", "Ge", "Ge", "Ge", "Ge", "Ge", "Ge", "Ge", "Ge", "Ge", "Ge", "Ge", "Ge", "Ge", "Ge", "Ge", "Ge", "Ge", "Ge", "Ge", "Ge", "Ge", "Ge", "Ge", "Ge", "Ge", "Ge", "Ge", "Ge", "Ge", "Ge", "Ge", "Ge", "Ge", "Ge", "Ge", "Ge", "Hg", "S", "Hg", "S", "Zn", "S", "Hg", "S", "Hg", "S", "Zn", "Se", "Hg", "S", "Hg", "S", "Zn", "S", "Zn", "S", "Zn", "Se", "Hg", "S", "Hg", "S", "Zn", "S", "Zn", "S", "Zn", "S", "Hg", "S", "Hg", "S", "Zn", "S", "Hg", "S", "Hg", "S", "Zn", "Se", "Hg", "S", "Hg", "S", "Zn", "S", "Zn", "S", "Zn", "Se", "Hg", "S", "Hg", "S", "Zn", "S", "Zn", "S", "Zn", "S"], "positions_A": [[-0.072, 0.081, 0.97], [-0.018, 1.644, 2.903], [1.987, 3.063, 3.016], [1.975, 4.494, 1.048], [-0.003, 0.242, 4.936], [-0.005, 1.644, 6.953], [1.994, 3.051, 7.031], [1.992, 4.446, 5.029], [-0.006, 0.228, 8.949], [-0.0, 1.645, 10.939], [1.994, 3.061, 11.021], [1.992, 4.477, 9.017], [0.002, 0.235, 12.923], [0.002, 1.638, 14.895], [2.066, 2.921, 14.988], [2.012, 4.459, 13.046], [-0.027, 5.875, 1.048], [-0.019, 7.326, 3.017], [1.992, 8.7, 3.089], [1.987, 10.098, 1.127], [-0.003, 5.865, 4.984], [-0.006, 7.303, 6.966], [1.994, 8.713, 7.03], [1.995, 10.134, 5.049], [-0.007, 5.885, 8.957], [-0.0, 7.277, 10.956], [1.992, 8.699, 11.018], [1.992, 10.121, 9.025], [-0.001, 5.864, 12.943], [-0.01, 7.28, 14.907], [2.014, 8.623, 14.927], [2.009, 10.145, 13.002], [4.045, 0.072, 1.041], [4.001, 1.661, 2.936], [5.993, 3.066, 3.064], [6.007, 4.444, 1.074], [3.986, 0.251, 4.962], [3.99, 1.64, 6.985], [5.987, 3.05, 7.041], [5.986, 4.466, 5.054], [3.994, 0.227, 8.988], [3.993, 1.652, 10.979], [5.995, 3.056, 11.042], [5.991, 4.47, 9.033], [3.994, 0.267, 12.988], [4.011, 1.435, 15.129], [5.941, 2.929, 15.007], [5.981, 4.467, 13.063], [4.013, 5.829, 0.989], [4.003, 7.318, 2.96], [5.989, 8.738, 3.017], [5.976, 9.893, 0.876], [3.985, 5.867, 4.95], [3.989, 7.296, 6.948], [5.985, 8.715, 7.0], [5.984, 10.141, 5.008], [3.995, 5.883, 8.947], [3.995, 7.298, 10.934], [5.998, 8.698, 11.027], [5.992, 10.113, 9.016], [3.997, 5.874, 12.904], [4.006, 7.241, 14.895], [5.976, 8.653, 14.971], [5.983, 10.156, 13.016], [7.9, 11.426, 16.858], [7.84, 1.15, 19.244], [2.035, 2.403, 19.033], [2.003, 4.01, 17.0], [7.939, 10.962, 21.026], [7.981, 1.022, 22.9], [2.013, 2.573, 22.917], [2.13, 4.153, 20.93], [7.939, 5.67, 16.797], [7.983, 7.084, 19.007], [2.02, 8.215, 19.079], [2.082, 9.729, 17.088], [7.944, 5.446, 20.954], [7.866, 6.945, 23.015], [2.061, 8.265, 22.869], [1.988, 9.773, 20.81], [4.093, 11.189, 17.008], [4.159, 1.014, 19.062], [5.965, 2.496, 19.03], [5.989, 3.905, 17.113], [4.049, 10.907, 20.933], [4.018, 0.875, 23.014], [5.985, 2.638, 22.909], [5.843, 4.024, 20.792], [4.039, 5.735, 16.875], [4.005, 6.971, 19.181], [5.972, 8.258, 19.081], [5.901, 9.647, 17.073], [4.03, 5.488, 20.973], [4.155, 6.792, 22.899], [5.965, 8.266, 22.971], [6.005, 9.605, 21.015], [7.905, 11.052, 25.093], [7.857, 1.159, 27.234], [2.068, 2.427, 27.014], [1.991, 4.003, 25.014], [7.959, 10.964, 29.031], [7.985, 1.085, 30.932], [1.945, 2.861, 31.223], [2.142, 4.125, 28.94], [7.946, 5.517, 25.122], [7.977, 7.097, 27.104], [2.023, 8.227, 27.139], [2.114, 9.598, 25.144], [7.954, 5.358, 28.995], [7.895, 6.975, 31.077], [2.079, 8.603, 31.193], [1.989, 9.759, 28.869], [4.118, 10.952, 25.122], [4.174, 1.001, 27.026], [5.967, 2.511, 27.034], [6.003, 3.853, 25.138], [4.032, 10.904, 28.912], [3.988, 1.103, 30.886], [6.026, 2.899, 31.171], [5.838, 4.001, 28.813], [4.035, 5.519, 25.122], [4.017, 6.979, 27.22], [5.972, 8.299, 27.045], [5.886, 9.462, 25.015], [4.028, 5.448, 28.985], [4.109, 6.859, 30.944], [5.969, 8.372, 31.011], [6.006, 9.617, 28.995]]}, "run_times": ["r²SCAN+rVV10 relaxation of a strained layer in VASP, 2 runs (4 to 32 atoms): 121 to 3,181 s each on 16 vCPUs (AMD EPYC).", "r²SCAN and HSE06 levels of a strained layer in VASP, 2 runs (4 to 32 atoms): 413 to 2,561 s each on 16 vCPUs (AMD EPYC).", "r²SCAN levels of a strained layer, without and with spin–orbit coupling, in VASP, 2 runs (4 to 32 atoms): 45 to 677 s each on 16 vCPUs (AMD EPYC, Intel Xeon).", "r²SCAN relaxation of the superlattice in VASP (128 atoms): 3,380 s on 60 vCPUs (Intel Xeon)."]}